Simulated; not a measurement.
{"material": "amorphous As₂₀Te₅₃S₂₇", "nominal_atomic_percent": {"As": 20.0, "S": 27.0, "Te": 53.0}, "how_its_cells_were_made": "A learned potential (a NEP) cooled 6 melts of about 100 atoms (starting temperature 1200 K) at 0.7 K/ps, under 0.3 GPa, and another, PET-MAD, annealed them. VASP, in r²SCAN+rVV10 without spin, then relaxed each glass's atoms and volume at 0 K. The melts were cooled under a load, which was chosen to bring six trial glasses near their measured densities. So fast a quench leaves more disorder than a real glass has, and the composition may really crystallise or unmix.", "cell": "Number 4 of 6. One cell's values scatter about the glass's.", "atoms_in_the_cell": {"As": 20, "S": 27, "Te": 53}, "structure": {"method": "A learned potential's quench, last relaxed in r²SCAN+rVV10 by our DFT code.", "cubic_cell_side_angstrom": 14.627, "positions_angstrom": {"As": [[4.85, 2.07, 5.18], [6.02, 3.94, 12.71], [6.87, 0.33, 8.06], [4.31, 3.62, 8.23], [12.13, 3.33, 6.75], [11.06, 11.81, 13.25], [7.77, 12.31, 11.89], [0.22, 10.61, 12.48], [3.47, 5.2, 5.51], [12.8, 14.62, 3.5], [8.12, 0.12, 14.62], [7.18, 6.24, 10.46], [9.26, 0.52, 3.32], [10.28, 0.92, 9.03], [0.81, 9.25, 2.41], [0.35, 1.28, 5.73], [14.3, 13.62, 13.58], [8.38, 9.99, 12.87], [7.44, 12.62, 5.63], [5.57, 14.0, 3.11]], "S": [[10.83, 14.1, 4.57], [5.98, 11.88, 4.01], [1.7, 8.38, 4.31], [6.68, 13.22, 13.76], [13.39, 9.3, 13.66], [9.73, 13.32, 12.07], [3.18, 3.33, 4.24], [13.66, 12.43, 11.72], [8.58, 13.51, 1.87], [5.94, 13.01, 7.37], [8.17, 5.94, 12.44], [10.31, 2.01, 7.01], [14.06, 13.88, 5.5], [0.76, 11.78, 14.37], [9.53, 10.85, 14.59], [10.85, 2.37, 12.3], [4.03, 1.57, 7.24], [0.68, 11.5, 2.88], [13.94, 2.23, 7.58], [5.47, 4.63, 6.54], [5.19, 5.26, 11.13], [7.58, 0.16, 5.03], [10.21, 9.67, 11.57], [8.86, 13.88, 8.51], [2.4, 4.64, 7.48], [13.64, 2.08, 4.06], [3.98, 0.08, 4.52]], "Te": [[0.58, 1.95, 0.13], [3.78, 2.66, 13.3], [1.28, 0.98, 10.06], [11.34, 1.62, 1.51], [9.59, 8.31, 9.46], [12.44, 14.02, 8.76], [5.58, 9.42, 10.01], [12.81, 9.07, 2.82], [8.26, 8.77, 2.64], [1.45, 0.2, 2.11], [2.46, 13.99, 11.95], [8.13, 4.35, 3.7], [13.48, 9.99, 9.43], [3.75, 9.72, 4.34], [4.33, 10.88, 12.92], [3.1, 12.11, 9.98], [10.8, 3.53, 3.67], [12.0, 6.25, 3.25], [11.45, 4.17, 13.75], [9.13, 6.25, 7.13], [4.13, 7.62, 8.38], [10.8, 6.52, 12.32], [9.76, 7.04, 1.18], [12.36, 10.34, 5.35], [3.37, 8.24, 12.41], [6.17, 1.81, 0.94], [3.88, 5.86, 1.41], [13.71, 7.23, 12.42], [7.51, 2.09, 11.38], [4.14, 10.37, 1.07], [5.94, 7.12, 3.89], [0.48, 10.54, 7.09], [7.72, 4.18, 1.02], [1.87, 7.93, 10.09], [13.07, 1.54, 11.27], [13.61, 6.88, 7.37], [1.35, 13.07, 8.04], [5.62, 0.34, 10.43], [14.23, 3.99, 12.37], [1.47, 6.25, 14.57], [7.81, 10.32, 8.66], [11.34, 11.46, 8.42], [2.24, 3.62, 11.17], [5.46, 7.84, 0.39], [2.02, 11.93, 4.79], [12.08, 13.38, 0.48], [14.22, 5.54, 5.08], [6.86, 7.87, 6.37], [8.13, 4.23, 8.92], [11.85, 5.12, 8.73], [0.4, 4.32, 1.6], [3.69, 13.55, 1.09], [9.64, 9.39, 5.02]]}}, "density": {"method": "The volume that VASP's r²SCAN+rVV10 gave after the learned potential's quench.", "known_error": "It was about 4% under the measured density in 32 chalcogenide glasses and films.", "g_per_cm3": 4.84}, "thermal_conductivity": {"method": "Calculated by the harmonic theory of Allen and Feldman, in r²SCAN+rVV10 without spin, by our plane-wave PAW DFT code. That relaxed the cell's atoms again at its volume, to 0.003 eV/Å, and found its force constants by perturbation theory, at 300 eV and Γ. They were interpolated to 4×4×4 wavevectors, with the long-ranged forces of the Born charges. A mode's diffusivity sums its couplings to the others by the heat flux, and we gave that sum's delta function a Gaussian's standard deviation of 0.35 meV, which is four spacings of the lower half of the modes. The modes have Bose–Einstein statistics, and the structure is frozen at every temperature. Anharmonicity, the long free paths of sound waves, any electrons' heat and a film's interfaces are left out.", "known_error": "It usually reads low, and it failed its check on changes. For about 35 chalcogenide glasses and films at room temperature, it gave a median of about 0.75 of the measured value, and 0.6 to 1.15 for eight in ten. Most bulk selenides read about 0.7, as did Ge₂Sb₂Te₅, the best-measured film, while one laboratory's films and two Te-rich glasses mostly read high. It followed the changes among bulk Ge–Ga–Se glasses, but among like tellurides it did worse than assuming none. Other temperatures are unchecked, and many such glasses soften or crystallise below 600 K.", "at_300_k_w_per_m_k": 0.141, "along_x_y_and_z_at_300_k_w_per_m_k": [0.144, 0.143, 0.138], "by_temperature_w_per_m_k": {"100 K": 0.131, "150 K": 0.137, "200 K": 0.139, "250 K": 0.141, "300 K": 0.141, "400 K": 0.142, "500 K": 0.143, "600 K": 0.143}, "notes_on_the_results": {"cautions": ["It had an imaginary mode of 2.3 cm⁻¹ at Γ, and was pushed along that and relaxed again."]}}, "dielectric_response": {"method": "Perturbation theory in r²SCAN+rVV10 by our DFT code, on one shifted k-point, with the ions' part from the harmonic modes at Γ. One soft mode can dominate that part in a cell.", "known_error": "These weren't checked against measurements, and defect levels in a quenched cell's gap can inflate them. In 99 chalcogenide cells the electronic constant was a median 6% above that of a method in VASP, and the static one 9%. In this cell, the program warned that the k-points may be too few for this response.", "electronic_dielectric_constant": 16.1, "static_dielectric_constant": 38.6, "mean_born_charges_e": {"As": 2.28, "S": -1.89, "Te": 0.1}}, "run_times": ["r²SCAN+rVV10 relaxation, perturbation theory with a field and Allen–Feldman sums in our DFT code (100 atoms): 1,934 s on 16 vCPUs (AMD EPYC)."]}